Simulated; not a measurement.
{"material": "amorphous Al₀.₈Sc₀.₂O₀.₉₁N₀.₃₉ on GaN", "family": "amorphous insulators on GaN and silicon carbide", "design": {"channel": "GaN", "host": "Al", "guest": "Sc", "share": 0.2, "nitrogen": 0.3}, "what": "band alignment of amorphous Al₀.₈Sc₀.₂O₀.₉₁N₀.₃₉ on GaN(0001)", "method": "The line-up is the mean of 10 stacks in r²SCAN, and the insulator's edges are the median of 6 vibrating cells in dielectric-dependent PBE0. All were quenched with the learned potential PET-MAD. The channel's edges are HSE06's, with spin–orbit coupling. The code is our DFT code, but for the channel's lattice and spin–orbit shift and the permittivity, which are VASP's. The interfaces are abrupt, with no interlayer. A stack has a gap if r²SCAN gives it over 0.3 eV at its one k-point. The others are averaged in, and the barriers are unsound if they are the majority. The optical permittivity is from r²SCAN in VASP.", "check_against_measurements": {"summary": "Barriers for holes were compared with 18 photoemission values from three groups, mostly of simple oxides on GaN. A change of insulator within one group's values was 0.63 eV off, against 1.03 eV for predicting no change, but among the metal oxides alone it was hardly better than predicting no change. Barriers for electrons failed the same check (1.6 eV off, no better than no change), and oxynitrides, the interface's own dipole and the other properties are unchecked.", "properties": {"barrier for holes": {"bar": "missed, with an error in a change of 0.63 eV, where 0.5 was allowed and predicting no change gives 1.03", "least_change_taken_as_resolved": "0.65 eV"}}, "failed": {"barrier for electrons": "an error in a change of 1.63 eV, against a bar of 0.50 and 1.60 for predicting no change"}}, "known_limit": "Against 12 measured cases on GaN and SiC, ten of this method's conduction edges were within about 0.8 eV, as often high as low. MgO's was about 3 eV too low, and that of an oxide of Al and Ti 1.5 eV too high. So a change in the barrier for electrons between insulators was no better than predicting none.", "caveats": ["By our own rule, a cell is partly crystallised if its cations' strongest Bragg peak is over half a perfect crystal's. Glassy ones have 0.15 to 0.4 of it, and some lie between.", "The hybrid's gaps of these glasses can miss those of real films by about 2 eV either way. Silica's is 9.9 eV against a measured 8.9 (Afanas'ev and Stesmans, 2000), and MgO's barriers on GaN are 2.3 eV for holes and 0.1 for electrons, against a measured 1.2 and 2.8 (Supardan and colleagues, 2019)."], "against_photoemission": "This very pair wasn't compared. In the check's Al₂O₃ on GaN, the insulator's conduction edge over the channel's valence edge is 0.13 eV above the median of 3 series of measurements (whose values span 0.8 eV), and the barrier for holes is within 0.1 eV of the median of 2 series of measurements (whose values span 0.8 eV). Nitrogen moves the valence edge, and this design may miss by another amount.", "percent_of_stacks_with_a_gap": 90.0, "channel_gap_ev": 3.154, "values": {"electron_barrier_ev": 1.613, "hole_barrier_ev": 0.466, "insulator_gap_ev": 5.233}, "standard_errors_of_sampling": {"electron_barrier_ev": 0.135, "hole_barrier_ev": 0.156, "insulator_gap_ev": 0.14}, "partly_crystallised_but_counted_with_the_rest": {"stacks": "0 of 10", "cells_of_the_glass": "0 of 6"}, "definitions": "The barrier for holes is the channel's valence edge less the insulator's, and that for electrons is the insulator's conduction edge less the channel's. By our own rule, the glass's valence edge passes over one filled level for every 20 anions, which in oxides usually puts it 0.2 to 0.7 eV under the highest, and with nitrogen can put it further. Its conduction edge passes over up to as many empty levels that are spread over fewer than ten atoms.", "run_times": ["r²SCAN and HSE06 on the channel's crystal in our DFT code (4 atoms): 11 s on 16 vCPUs (Intel Xeon).", "melt, quench and vibrations of the glass with PET-MAD, 6 runs (127 atoms): 2,726 to 3,466 s each on 4 vCPUs (AMD EPYC).", "r²SCAN relaxation of the glass in our DFT code, 6 runs (127 atoms): 170 to 368 s each on 16 vCPUs (Intel Xeon).", "levels of the glass in our DFT code, once with HSE06 and twice with dielectric-dependent PBE0, 6 runs (127 atoms): 301 to 495 s each on 16 vCPUs (Intel Xeon).", "melt and quench of the insulator on the channel with PET-MAD, 10 runs (314 atoms): 1,390 to 2,161 s each on 16 vCPUs (AMD EPYC).", "r²SCAN relaxation of the stack in our DFT code, 10 runs (404 atoms): 426 to 884 s each on 16 vCPUs (Intel Xeon)."]}